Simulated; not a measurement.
{"formula": "SrO2", "space_group": "Pnma", "property": "large polarons", "method": {"name": "r²SCAN, by Fröhlich's model and Feynman's solution of it, from the band masses, the Born charges and the vibrations at Γ", "program": "dft", "known_error": "In our tests on six simple semiconductors and halides, the electrons' coupling lay within 20% of the value that follows from measurements in five (listed by Devreese, arXiv:cond-mat/0004497) and was half of it in CuCl (whose measured phonon we took from memory), and holes, edges of d or f bands and compounds of Pb, Bi or Po weren't tested."}, "notes": ["Masses are in electron masses, at the polar phonons' energy from each band edge, and α is the Fröhlich coupling. The model leaves out short-range forces, which can trap a carrier whatever its α.", "The remaining notes are on the crystal's structure and ground state.", "The crystal's structure is within 0.1 Å of space group Immm.", "The gap in r²SCAN is typically 20 to 30% too narrow, by our tests."], "caution": "Some of these results are doubtful; see the notes after them.", "structure": {"cell": {"a": 8.463, "b": 4.895, "c": 4.402}, "sites": [["Sr", "4c", 0.125, 0.25, 0.2432], ["O", "4c", 0.3708, 0.25, 0.5745], ["O", "4c", 0.3794, 0.25, 0.9141]], "relaxed_in": "r²SCAN", "starting_structure": "a calculated one from the Materials Project"}, "values": {"electron_frohlich_coupling": 3.46, "electron_polaron_binding_meV": 173, "electron_polaron_mass_m_e": 1.9, "hole_frohlich_coupling": 4.73, "hole_polaron_binding_meV": 239, "hole_polaron_mass_m_e": null, "mean_longitudinal_polar_phonon_meV": 47}, "ground_state": {"method": "r²SCAN", "program": "dft", "energy_above_hull_meV_per_atom": 23, "magnetic_order": "none"}, "notes_on_the_results": {"notes": ["ε∞ is 2.97 and ε₀ is 8.65, and 1/ε∞ − 1/ε₀, as a mean over directions, is 0.221. The longitudinal polar modes that screen most lie between 43 and 52 meV.", "Electrons: the conductivity mass is 0.70, and α uses ⟨√m⟩² = 0.85, over 2 bands. Summed over the polar modes, α is 3.46, and with a mean phonon of 48 meV the length √(ħ/2mω) is 9.7 Å. The polaron is bound by 173 meV, and its mass is 1.9. With the band's anisotropy, the coupling adds to the polaron's mass, to first order, as α = 4.41 would in a round band. The bands' mixing, which is left out, would make the polaron heavier. By direction and band, the masses run from about 0.25 to 5.2 or more, so one mass stands for them only roughly.", "Holes: the conductivity mass is 1.7, and α uses ⟨√m⟩² = 1.6, over 2 bands. Summed over the polar modes, α is 4.73, and with a mean phonon of 47 meV the length √(ħ/2mω) is 7.1 Å. The polaron is bound by 239 meV, and its mass is 6.4. With the band's anisotropy, the coupling adds to the polaron's mass, to first order, as α = 5.23 would in a round band. The bands' mixing, which is left out, would make the polaron heavier. By direction and band, the masses run from about 0.84 to 5.1 or more, so one mass stands for them only roughly. The band is no ellipsoid, and by a rough estimate its warping could change the polaron's mass by over a fifth. So the polaron's mass counts as no value. Another valley, 0.06 eV further from the gap, is left out.", "Each band within 0.12 eV of an edge is calculated out to 0.4 Å⁻¹ from it, and interpolated smoothly between the calculated directions. The conductivity mass is from the carriers' mean squared speed in those bands, by Boltzmann's weights. Their kT is set to two fifths of the phonons' energy, so that a parabolic band's current would be carried at that energy.", "For the coupling and the range of masses, a band is taken as a parabola in each direction, which understates α and the polaron's mass where it flattens further out. Where it doesn't reach the phonons' energy, the parabola is fitted where it comes nearest to that, and is rough. In the coupling, a split-off band counts by its Boltzmann factor at 300 K, or is left out if it's over 0.04 eV away and flat in some direction. A polaron's mass is the conductivity mass times the factor that Feynman's whole solution gives for the ellipsoid that best fits its band.", "The lowest vibration at Γ, at 22 cm⁻¹, is too near zero to tell whether the crystal would distort.", "The remaining notes are on the crystal's structure and ground state.", "The crystal's relaxation moved far from the starting structure.", "The crystal lies 23 meV per atom above another structure of this formula, one from OQMD in space group C2/c.", "Another structure of this formula, a measured one (COD 1010114) in space group I4/mmm, lies 13 meV per atom below the crystal."]}, "run_times": {"this_property": ["r²SCAN DFPT Γ-point phonons, permittivity and Born charges with their ground state (12 atoms, 72 k-points, 96-point k-mesh for the field's response in a reduced basis): 2.0 min on 16 vCPUs (AMD EPYC).", "r²SCAN single point with band energies, 5 runs (12 atoms, 48 k-points): from 4 s (bands at 6 k-points) to 10 s (bands at 56 k-points) on 4 vCPUs (Intel Xeon), summing to 33 s.", "Together these used 34 vCPU-minutes."]}}